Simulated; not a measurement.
{"formula": "Ca2MgRh4Ge3", "space_group": "P-4m2", "property": "relaxed structure and formation energy", "method": {"name": "r²SCAN", "program": "dft", "known_error": "On alloys and other crystals with few anions or none in our tests, it missed measured formation enthalpies by 0.05 eV per atom and volumes by 1.5% on average. Its competing phases and elements may have used any of our builds. Put on one zero, their energies agreed within 0.13 meV per atom in nine of ten, but about one magnetic run in fifty ended in another state."}, "notes": ["A learned potential took the relaxation's first steps, and DFT finished it. No distortion of lower symmetry was looked for, except any that an order of spins or orbitals brings, so the crystal may be unstable against one.", "The hull is built from a list of measured and predicted phases of these elements, in the same method. Most of those were relaxed by a learned potential and then loosely by DFT, which in a few left the potential's cell as it was.", "In our tests the cohesive energies of 22 transition metals missed by 0.4 eV per atom on average, and a compound carries its elements' errors in proportion.", "The states at the Fermi level are averaged over about 0.1 eV.", "A label such as Rh1 counts that element's sites, in the structure's order.", "The formation energy is relative to fcc Ca, hcp Mg, fcc Rh and diamond Ge.", "Our list of phases has no other structure of this formula, so none was compared."], "values": {"formation_energy_eV_per_atom": -0.772, "energy_above_hull_meV_per_atom": 16, "cohesive_energy_eV_per_atom": 4.7, "band_gap_eV": 0.0, "states_at_fermi_level_per_eV_per_atom": 0.37, "unenhanced_sommerfeld_coefficient_mJ_per_K2_per_mol_of_atoms": 0.87, "density_g_per_cm3": 6.77, "volume_Å3_per_atom": 18.01, "magnetic_order": "none", "dimensions_of_bonding": 3, "is_polar": false, "nearest_neighbours_Å": {"Rh–Ge": 2.44, "Mg–Rh": 2.55, "Ca–Rh": 3.17}, "neighbours": {"Ca": "8 Rh (4 at 3.17 and 4 at 3.29 Å), 6 Ge (4 at 3.19 and 2 at 3.38 Å) and 2 Mg at 3.38 Å [1 more Ge at 3.86 Å]", "Mg": "4 Rh at 2.55 Å, 4 Ge at 2.94 Å and 4 Ca at 3.38 Å [distorted cuboctahedron]", "Rh1 and Rh2": "4 Ge at 2.45 Å, 4 Rh at 2.94 Å and 4 Ca at 3.29 Å", "Rh3": "3 Ge (1 at 2.44 and 2 at 2.55 Å), 2 Mg at 2.55 Å and 4 Ca at 3.17 Å", "Ge1": "4 Rh at 2.55 Å, 4 Mg at 2.94 Å and 4 Ca at 3.38 Å [distorted cuboctahedron]", "Ge2": "5 Rh (1 at 2.44 and 4 at 2.45 Å) and 4 Ca at 3.19 Å"}, "shortest_distances_of_other_pairs_Å": {"Ge–Ge": 3.92}, "lowest_mixture_of_other_formulas": [{"formula": "CaRh2Ge2", "space_group": "I4/mmm", "share_of_atoms": 0.438, "formation_energy_eV_per_atom": -0.867, "structure_is_from": "the Materials Project"}, {"formula": "Mg2Rh3Ge", "space_group": "P-3m1", "share_of_atoms": 0.3, "formation_energy_eV_per_atom": -0.659, "structure_is_from": "OQMD"}, {"formula": "Ca3Rh2Ge2", "space_group": "Pbcm", "share_of_atoms": 0.263, "formation_energy_eV_per_atom": -0.805, "structure_is_from": "Alexandria"}], "energy_above_that_mixture_meV_per_atom": 16}, "structure": {"cell": {"a": 4.152, "c": 10.452}, "sites": [["Ca", "2g", 0, 0.5, 0.2555], ["Mg", "1a", 0, 0, 0], ["Rh", "1c", 0.5, 0.5, 0.5], ["Rh", "1d", 0, 0, 0.5], ["Rh", "2g", 0, 0.5, 0.8581], ["Ge", "1b", 0.5, 0.5, 0], ["Ge", "2g", 0, 0.5, 0.6245]], "relaxed_in": "r²SCAN", "before_relaxation": {"source": "a calculated one from the Alexandria database", "space_group": "P-4m2", "cell": {"a": 4.183, "c": 10.553}, "sites": [["Ca", "2g", 0, 0.5, 0.2562], ["Mg", "1a", 0, 0, 0], ["Rh", "1c", 0.5, 0.5, 0.5], ["Rh", "1d", 0, 0, 0.5], ["Rh", "2g", 0, 0.5, 0.8584], ["Ge", "1b", 0.5, 0.5, 0], ["Ge", "2g", 0, 0.5, 0.6253]]}}, "notes_on_the_results": {"notes": ["No lower state came from starting with parallel or opposed spins."]}, "run_times": {"relaxation_and_ground_state": ["The learned potential PET-MAD, first guess at the structure, which DFT may not use (10 atoms): 12 s on 4 vCPUs (AMD EPYC).", "r²SCAN single point, 8 runs (10 atoms): from 12 s (196 k-points, light settings) to 31 s (196 k-points, spin-polarised, light settings) on 4 vCPUs (AMD EPYC), summing to 2.6 min.", "r²SCAN single point, 4 runs (20 atoms, spin-polarised, light settings): from 20 s (98 k-points) to 27 s (108 k-points) on 16 vCPUs (AMD EPYC), summing to 95 s.", "r²SCAN relaxation (10 atoms, 200 k-points, 5 steps): 29 s on 4 vCPUs (AMD EPYC).", "r²SCAN single point with band energies (10 atoms, 256 k-points, bands at 126 k-points): 14 s on 16 vCPUs (AMD EPYC).", "Together these used 42 vCPU-minutes."]}}